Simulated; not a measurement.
{"material": "amorphous B₄₆Al₂₈Si₂₆ oxynitride with 50% N", "family": "silicate glasses and oxynitrides", "design": {"base": "B", "second": "Al", "second_percent": 28, "third": "Si", "third_percent": 26, "fourth": null, "fourth_percent": 0, "nitrogen": 50}, "nominal_atomic_percent": {"Al": 12.15, "B": 19.97, "N": 28.3, "O": 28.3, "Si": 11.28}, "method": "One cell of this glass, which learned potentials quenched from the melt and DFT then relaxed. One cell's values scatter about the glass's. Springs kept the hot anions from pairing. So fast a quench leaves more disorder than a real glass has, and the composition may really crystallise or unmix. VASP then calculated the cells in r²SCAN+rVV10 at one k-point, without spin. A cell counts as relaxed if no force is over 0.15 eV/Å. A learned potential proposes how the ions follow a strain or a field, and directions in which it slides are pinned. That can leave one cell's modulus a fifth too high. The moduli are Voigt's averages, an upper bound. Neighbours are counted within 1.32 times the cation's usual distance to its three nearest anions, and their means are over the cations. The mean bond length averages each kind of bond's median. The formation energy is from the elements' crystals and molecules, whose runs had their own cutoff and k-meshes, with no correction. The electrons' responses are plain r²SCAN's. The spectrum is of independent electrons on a finer mesh, with the empty bands raised by HSE06's shift. Tauc's line is fitted where α is 30,000 to 200,000 per cm, and no gap is given where it ends well below the cells' lowest transitions. The index is at 633 nm, from ε∞ in a finite field, with that spectrum's dispersion.", "check_against_measurements": {"summary": "Against measurements on dense films and bulk glasses of oxides and oxynitrides, this method's mean error, and its root-mean-square error in a change, were: density 1% low and 5% (45 cases); Young's modulus 18% low and 21% (29 cases); index 1% high and 3% (34 cases); dielectric constant κ 3% low and 37% (76 cases); Tauc gap 13% low and 23% (31 cases, and 1 with no value). Over amorphous materials of all sorts, they were 1% high and 2% for 50 bond lengths, and 1% high and 13% for 53 coordination numbers. No formation energy or thermal conductivity was compared.", "properties": {"density": {"bar": "met", "least_change_taken_as_resolved": "12%"}, "Young's modulus": {"bar": "missed, with an error in a change of 21% (23% among films), against a bar of 11% and 64% for predicting no change", "least_change_taken_as_resolved": "26%"}, "refractive index": {"bar": "missed, with an error in a change of 4.1% among films, against a bar of 3.5% and 19% for predicting no change", "least_change_taken_as_resolved": "7%"}, "dielectric constant κ": {"bar": "missed, with an error in a change of 37% (45% among films), against a bar of 15% and 90% for predicting no change", "least_change_taken_as_resolved": "57%"}, "Tauc gap": {"bar": "missed, with an error in a change of 23%, against a bar of 9% and 39% for predicting no change", "least_change_taken_as_resolved": "26%"}, "mean bond length": {"bar": "missed, with an error in a change of 2.7% among films, against a bar of 2% and 22% for predicting no change", "least_change_taken_as_resolved": "4%"}, "mean coordination number": {"bar": "missed, with an error in a change of 13% (15% among films), against a bar of 10% and 69% for predicting no change", "least_change_taken_as_resolved": "17%"}}}, "caution": "Some of these results are doubtful; see the notes after them.", "atoms_in_the_cell": {"Al": 12, "B": 20, "N": 28, "O": 28, "Si": 11}, "density_g_per_cm3": 2.551, "youngs_modulus_gpa": 123.907, "mean_coordination": 3.558, "mean_bond_length_angstrom": 1.628, "formation_energy_ev_per_atom": -1.865, "static_dielectric_constant": 6.443, "refractive_index": 1.768, "tauc_gap_ev": 4.798, "bulk_modulus_gpa": 86.801, "shear_modulus_gpa": 49.088, "electronic_dielectric_constant": 3.054, "hse06_gap_between_levels_at_gamma_ev": 4.417, "failures": [], "structure_from_the_learned_potential": {"cubic_cell_side_angstrom": 10.308, "positions_angstrom": {"Al": [[1.338, 4.858, 2.857], [5.702, 2.116, 9.602], [5.24, 9.525, 9.104], [9.929, 1.831, 6.008], [1.129, 5.204, 10.067], [5.882, 4.56, 4.597], [2.867, 0.696, 2.22], [3.141, 6.621, 1.84], [0.412, 9.584, 2.163], [6.746, 6.035, 1.849], [6.282, 9.012, 5.802], [8.618, 5.056, 3.856]], "B": [[3.136, 1.384, 9.741], [2.26, 8.72, 0.243], [9.842, 5.53, 7.936], [7.441, 5.67, 6.621], [6.258, 7.506, 7.966], [0.785, 0.928, 4.52], [1.005, 2.262, 3.29], [1.897, 6.236, 7.788], [2.96, 0.923, 7.468], [5.01, 4.21, 10.303], [7.774, 8.891, 8.4], [1.662, 2.788, 0.929], [4.589, 2.424, 6.029], [7.248, 1.164, 5.555], [5.146, 6.779, 5.909], [3.376, 5.783, 4.449], [4.754, 8.3, 2.666], [2.12, 8.806, 8.126], [7.834, 2.453, 3.534], [6.103, 3.316, 2.201]], "N": [[0.967, 3.413, 10.126], [8.389, 5.392, 7.648], [9.776, 2.141, 7.784], [2.282, 7.586, 7.37], [4.474, 0.792, 9.547], [0.734, 2.386, 4.705], [4.637, 5.747, 5.079], [8.851, 9.772, 8.573], [10.077, 8.528, 3.479], [6.491, 9.031, 7.672], [0.113, 0.13, 5.499], [6.594, 2.073, 2.878], [6.224, 4.572, 2.814], [1.255, 3.186, 2.294], [9.94, 5.937, 9.335], [2.266, 1.556, 8.594], [4.679, 8.146, 5.788], [5.172, 9.746, 2.535], [5.764, 7.523, 1.973], [6.301, 6.543, 6.824], [3.754, 1.652, 6.574], [1.425, 9.001, 9.384], [2.552, 5.685, 8.901], [3.276, 7.733, 0.326], [2.706, 1.809, 0.757], [2.901, 9.788, 7.379], [0.729, 5.482, 7.128], [1.152, 0.761, 3.104]], "O": [[5.567, 3.064, 5.46], [10.26, 7.527, 5.801], [6.479, 9.418, 0.034], [9.777, 9.065, 0.803], [4.477, 5.436, 0.38], [5.551, 3.214, 0.91], [5.106, 3.729, 9.072], [0.085, 5.328, 4.205], [3.956, 1.462, 3.445], [6.208, 0.418, 4.951], [5.051, 7.46, 8.812], [10.307, 0.997, 9.995], [3.588, 7.795, 3.068], [8.639, 3.459, 3.177], [2.264, 6.188, 5.133], [7.378, 5.622, 0.256], [7.353, 1.773, 9.27], [8.195, 6.55, 2.948], [2.065, 9.459, 1.43], [7.534, 1.01, 6.836], [3.085, 5.266, 3.187], [7.809, 9.222, 2.382], [7.591, 7.52, 8.829], [2.09, 8.843, 4.929], [7.597, 8.37, 4.848], [1.513, 5.878, 1.411], [8.162, 1.874, 4.806], [7.531, 5.069, 5.308]], "Si": [[6.438, 9.037, 1.562], [8.432, 1.17, 8.258], [5.433, 0.866, 3.42], [3.1, 8.564, 6.164], [0.447, 8.867, 4.986], [0.711, 2.151, 9.023], [3.831, 6.576, 9.557], [8.274, 6.025, 9.307], [10.18, 9.704, 9.718], [8.427, 8.181, 3.471], [0.715, 6.118, 5.566]]}}, "structure_relaxed_by_dft": {"cubic_cell_side_angstrom": 10.321, "positions_angstrom": {"Al": [[1.351, 4.865, 2.866], [5.708, 2.126, 9.637], [5.272, 9.555, 9.125], [9.893, 1.852, 5.995], [1.139, 5.219, 10.083], [5.894, 4.557, 4.625], [2.813, 0.719, 2.214], [3.189, 6.585, 1.835], [0.42, 9.569, 2.165], [6.769, 6.023, 1.853], [6.302, 9.034, 5.817], [8.653, 5.065, 3.891]], "B": [[3.124, 1.385, 9.742], [2.271, 8.723, 0.253], [9.871, 5.537, 7.938], [7.448, 5.674, 6.648], [6.255, 7.512, 7.984], [0.743, 0.939, 4.512], [0.962, 2.285, 3.272], [1.913, 6.239, 7.784], [2.938, 0.937, 7.449], [4.994, 4.223, 0.005], [7.792, 8.896, 8.421], [1.63, 2.797, 0.911], [4.571, 2.445, 6.037], [7.232, 1.171, 5.574], [5.158, 6.783, 5.921], [3.393, 5.797, 4.463], [4.808, 8.278, 2.655], [2.147, 8.818, 8.135], [7.826, 2.46, 3.55], [6.078, 3.319, 2.219]], "N": [[0.942, 3.425, 10.117], [8.404, 5.399, 7.67], [9.771, 2.153, 7.776], [2.328, 7.589, 7.384], [4.475, 0.797, 9.57], [0.683, 2.399, 4.685], [4.644, 5.741, 5.11], [8.874, 9.778, 8.57], [10.105, 8.52, 3.496], [6.508, 9.031, 7.693], [0.087, 0.14, 5.508], [6.581, 2.077, 2.894], [6.207, 4.575, 2.827], [1.22, 3.204, 2.273], [9.971, 5.955, 9.338], [2.26, 1.566, 8.586], [4.702, 8.158, 5.788], [5.227, 9.734, 2.541], [5.819, 7.527, 1.934], [6.307, 6.538, 6.856], [3.7, 1.671, 6.53], [1.449, 9.016, 9.393], [2.554, 5.686, 8.906], [3.277, 7.733, 0.338], [2.673, 1.811, 0.744], [2.907, 9.808, 7.371], [0.743, 5.483, 7.125], [1.105, 0.768, 3.089]], "O": [[5.591, 3.056, 5.488], [10.291, 7.552, 5.828], [6.522, 9.46, 0.035], [9.809, 9.068, 0.79], [4.454, 5.45, 0.398], [5.523, 3.214, 0.922], [5.119, 3.748, 9.092], [0.103, 5.348, 4.216], [3.935, 1.418, 3.439], [6.192, 0.424, 4.967], [5.055, 7.487, 8.84], [10.31, 1.006, 9.984], [3.652, 7.742, 3.074], [8.628, 3.475, 3.205], [2.28, 6.238, 5.135], [7.413, 5.606, 0.265], [7.358, 1.775, 9.286], [8.21, 6.546, 2.975], [2.078, 9.468, 1.447], [7.525, 1.006, 6.853], [3.092, 5.247, 3.208], [7.86, 9.232, 2.391], [7.621, 7.529, 8.863], [2.092, 8.878, 4.928], [7.619, 8.383, 4.866], [1.539, 5.876, 1.413], [8.161, 1.871, 4.823], [7.552, 5.082, 5.326]], "Si": [[6.489, 9.05, 1.561], [8.443, 1.17, 8.276], [5.43, 0.85, 3.412], [3.112, 8.579, 6.159], [0.449, 8.896, 5.003], [0.704, 2.161, 9.008], [3.818, 6.599, 9.56], [8.305, 6.034, 9.326], [10.209, 9.719, 9.716], [8.454, 8.181, 3.488], [0.737, 6.142, 5.575]]}}, "notes_on_the_results": {"known_limit": "Over the 6 cells of amorphous B₄₆Al₂₈Si₂₆ oxynitride with 50% N, 13 of the 119 B atoms have only two neighbours. The learned potential's fast quench often leaves such atoms, so boron's coordination here, and the properties that depend on it, needn't be a real glass's."}, "run_times": ["melt and quench on the learned potential PET-MAD-S 1.6 (with VASP's single points, to correct its pressure), 6 runs (97 to 99 atoms): 4,022 to 7,619 s each on 4 vCPUs (AMD EPYC, Intel Xeon).", "r²SCAN+rVV10 relaxation in VASP, 6 runs (97 to 99 atoms): 150 to 944 s each on 16 vCPUs (AMD EPYC, Intel Xeon).", "r²SCAN response to a field in VASP, 4 runs (99 atoms): 555 to 1,281 s each on 16 vCPUs (AMD EPYC, Intel Xeon).", "r²SCAN+rVV10 force constants in VASP, 4 runs (99 atoms): 331 to 823 s each on 16 vCPUs (AMD EPYC).", "r²SCAN+rVV10 elastic constants in VASP, 6 runs (97 to 99 atoms): 567 to 1,296 s each on 16 vCPUs (AMD EPYC, Intel Xeon).", "HSE06 levels in VASP, 4 runs (99 atoms): 77 to 113 s each on 16 vCPUs (AMD EPYC, Intel Xeon).", "r²SCAN optical spectrum in VASP, 4 runs (99 atoms): 344 to 536 s each on 16 vCPUs (AMD EPYC, Intel Xeon)."]}